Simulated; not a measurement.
{"formula": "Ba2Mg(BO3)2", "space_group": "R-3m", "property": "point defect", "of": {"defect": "B vacancy"}, "method": {"name": "HSE06 supercell at one k-point, with the atoms held where r²SCAN left them after a search in PBEsol, and corrected for its size", "program": "VASP 6.6.1, with our DFT code for the band gap and the permittivities, and pydefect 0.10.1 for the correction"}, "notes": ["Charges from +3 to −3 were calculated, in a supercell of 66 atoms whose images lie 9.9 Å apart. There, at one mean-value k-point, away from Γ, VASP relaxed 35 defect structures with PBEsol, and then, with r²SCAN, the best at each charge that the defect held. A relaxation stops, often at its first step in the second functional, once it is predicted to gain under 4 meV more in the first or 8 meV in the second, and that gain is counted. One that runs out of steps may have up to 50 meV left. The size correction (after Kumagai and Oba) uses a static permittivity of 10.7 to 12.5 by axis.", "VASP then ran HSE06 on six of the defect's structures and on the perfect cell, with the atoms held. Those are the states that were stable in r²SCAN or might become so, and the hybrid hasn't tested any other charge. The valence-band top is the perfect cell's highest level, moved by r²SCAN's step from its k-point to the true top, and the gap of 6.6 eV is HSE06's by our DFT code.", "At a charge of −1 or above, the vacancy's holes can bond the anions around it in many ways. So further starting structures brought those anions together, or moved one towards the empty site. The most promising new structures, if any, were also relaxed in r²SCAN, and count where it finds them clearly lower. A still lower one isn't ruled out.", "Only the nearest neighbours are listed, so longer bonds may be left out.", "The remaining notes are on the crystal's structure and ground state.", "The gap in r²SCAN is typically 20 to 30% too narrow, by our tests."], "caution": "Some of these results are doubtful; see the notes after them.", "values": {"host_band_gap_eV": 6.61, "stable_charges": [2, 1, -1, -3], "further_charges_may_be_stable": true, "transition_levels": [{"charges": "+2/+1", "above_valence_band_eV": 0.35, "below_conduction_band_eV": 6.25}, {"charges": "+1/-1", "above_valence_band_eV": 2.21, "below_conduction_band_eV": 4.4}, {"charges": "-1/-3", "above_valence_band_eV": 2.43, "below_conduction_band_eV": 4.17}]}, "structure": {"cell": {"a": 5.352, "c": 16.563}, "sites": [["Ba", "6c", 0, 0, 0.2238], ["Mg", "3a", 0, 0, 0], ["B", "6c", 0, 0, 0.4101], ["O", "18h", 0.1495, 0.8505, 0.5908]], "relaxed_in": "r²SCAN", "starting_structure": "a measured one from the Crystallography Open Database"}, "ground_state": {"method": "r²SCAN", "program": "our DFT code", "energy_above_hull_meV_per_atom": 0, "magnetic_order": "none"}, "notes_on_the_results": {"notes": ["A hybrid can put a charge's structures and spins in another order than r²SCAN does, and tends to favour bonds between anions. So any other one that r²SCAN had relaxed was to be repeated too, if by r²SCAN's differences of energy it would come within 0.2 eV of being stable in HSE06, or within 0.8 eV where it has more such bonds than r²SCAN's choice. That added two runs, at a charge of −1. For the charge of −1, a state with one more such bond and no unpaired electron lies 0.23 eV below the first one that HSE06 ran, and takes its place. r²SCAN had put it 0.14 eV above its own choice.", "As the Fermi level rises through the gap, the defect's charge goes from +2 to +1, then −1, then −3. (+2/+1) lies 0.35 eV above the valence-band top and 6.25 eV below the conduction-band bottom. (+1/−1) lies 2.21 eV above the valence-band top and 4.40 eV below the conduction-band bottom. It takes more than one electron at once (negative U), and there the charge 0 lies 0.12 eV higher. (−1/−3) lies 2.43 eV above the valence-band top and 4.17 eV below the conduction-band bottom. It takes more than one electron at once, but there the charge −2 lies 0.01 eV higher, so near that a negative U isn't shown.", "Counting from the valence-band top, the study from r²SCAN's energies, in the same gap, has (+2/+1) at 0.43 eV; (+1/−1) at 2.09 eV; (−1/−2) at 2.25 eV; (−2/−3) at 2.70 eV.", "At a charge of −3, one Ba atom nearby moves 1.3 Å towards the site, and then has 9 O at 2.58 to 2.82 Å. At a charge of −1, its 3 nearest O (at first 1.39 Å away) move by up to 0.4 Å outwards and 0.4 Å inwards, and two O have formed a bond of 1.53 Å. At a charge of +1, one O atom nearby moves 1.4 Å, into the empty site, and then has 2 O at 1.47 Å. At a charge of +2, with one unpaired electron and 96% of the atoms' spin on three O, one O atom nearby moves 1.4 Å, into the empty site, and then has 2 O at 1.36 Å.", "At a charge of +2, HSE06 leaves a force of 1.2 eV/Å, net of any in the perfect cell, on an atom, so that state might gain up to some tenths of an eV by relaxing.", "In the study in r²SCAN, the last hole at a charge of +2 is bound hardly more deeply, if at all, than one that traps itself in the perfect crystal, which gains 0.44 eV with its self-interaction avoided. So it may belong or pass to the host, and that charge may not be stable. HSE06 often makes so wide a gap too narrow, by a few tenths of an eV or, in the widest, by over 2 eV, so levels may lie further from one edge or both than is given, and one just inside the true gap may be missed."], "on_the_method": {"known_error": "This sort of defect wasn't checked systematically, but donors' levels deeper than 0.1 eV were 0.3 eV from measured ones on average, and anion vacancies' 0.5 eV."}}, "run_times": {"this_property": ["Our DFT code, r²SCAN single point (11 atoms, 108 k-points): 3 s on 4 vCPUs (AMD EPYC 9R45).", "Our DFT code, HSE06 single point with band energies (11 atoms, 50 k-points, bands at 1 k-point): 16 s on 16 vCPUs (AMD EPYC).", "Our DFT code, r²SCAN single point with band energies (11 atoms, 196 k-points, bands at 4 k-points): 7 s on 4 vCPUs (AMD EPYC).", "Our DFT code, r²SCAN DFPT Γ-point phonons, permittivity and Born charges with their ground state (11 atoms, 108 k-points, further k-points of its own for the field's response): 48 s on 4 vCPUs (Intel Xeon 6975P-C).", "pydefect, finite-size charge corrections, 44 runs: 2 to 4 s each on 4 vCPUs, summing to 1.7 min.", "Its runs, timed or not, include those on the perfect crystal, and the semilocal search for the defect's structures."]}}